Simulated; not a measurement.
{"formula": "ScAl7N8", "space_group": "Cm", "property": "a dopant's or impurity's charge states, levels and formation energy", "of": {"defect": "Y on Al's site", "site": ["Al", "2a", 0.0914, 0, 0.6677]}, "series": ["Guests on Al's site in ScAl7N8 (Cm)", "Y on Al's site in different crystals"], "results": {"r²SCAN": {"method": {"name": "r²SCAN supercell at one k-point, searched from several starting structures in PBEsol, corrected for its size, and set against HSE06's band edges, with the energies of the states that are stable or nearly so from a larger supercell of 128 atoms", "program": "VASP 6.6.1 for the supercells and the alignment of the band edges, and our DFT code for the host's permittivities, gap in HSE06 and competing phases, with our own scripts for the search, the relaxations and the size correction", "known_error": "As it's run here, against 16 measured levels of s and p elements on a site (12 in Si or Ge), this method was 0.09 eV off on average, or 7% of the gap (34% at worst), where guessing mid-gap is 31% off. That passed our mark. It gave no value for 2 more. The tests of the method as it's run here weren't blind: the calculation, and our rules for which values count, were refined after results on those cases had been seen, though nothing was fitted to them. Formation energies were checked only for 8 interstitial 3d metals in Si, and were 0.43 eV (16%) from measured ones on average, and mostly too low.", "formation_energies": "They are VASP's, all lowered by 0.03 eV, which is our DFT code's difference from it on single points at a charge of 0, each with its own elements. That is because VASP's PAW files here are lighter."}, "values": {"host_band_gap_in_HSE06_eV": 5.35, "stable_charges": [0], "further_charges_may_be_stable": true, "transition_levels": [], "formation_energy_with_fermi_level_at_valence_band_top_eV": {"0": 1.57, "-1": 6.97, "-2": 12.76}, "formation_energy_with_fermi_level_in_mid_gap_eV": null, "growth_for_these_energies": {"favours_the_defect": "most", "chemical_potentials_from_elements_at_0_K_eV": {"Y": -2.89, "Al": -2.23}, "in_equilibrium_with": ["the phases into which the crystal would decompose, in its place", "solid AlN from the Materials Project", "solid YN from the Materials Project"]}}, "bader_charges": {"method": "Bader's partition of r²SCAN's density in our DFT code, on VASP's structures and spins, in units of e. They are usually much smaller than formal charges.", "by_the_cell's_charge": {"0": {"guest": 1.98, "atom_that_it_replaces": 2.49, "nearest_neighbours": [{"element": "N", "count": 4, "mean_charge": -2.32, "in_the_perfect_crystal": -2.46}]}}}, "second_code": {"method": "Our DFT code repeated the stable states in r²SCAN as single points on VASP's structures and spins, with its own PAW files and its own energies of the elements. It then searched each for a lower electronic state, with the spin free and the atoms held. The structures, the band edges, any change in a larger supercell and any hydrogen-like estimate are taken from the first calculation, so those aren't checked. For a localised carrier only the closed shell at its structure was repeated, since its energy is taken from that.", "search_by_charge": {"0": "It found no state more than 0.05 eV lower."}}}, "HSE06": {"method": {"name": "HSE06 supercell at one k-point, with the atoms relaxed from where r²SCAN left them after a search in PBEsol, and corrected for its size, with r²SCAN's changes of energy in a larger supercell of 128 atoms", "program": "Our DFT code, after the semilocal runs in VASP 6.6.1, with our own scripts for the search, the relaxations and the size correction", "known_error": "As it's run here, against 18 measured levels of s and p elements on a site (13 in Si or Ge), this method was 0.08 eV off on average, or 9% of the gap (36% at worst), and mostly too high, where guessing mid-gap is 32% off. That passed our mark. The tests of the method as it's run here weren't blind: the calculation, and our rules for which values count, were refined after results on those cases had been seen, though nothing was fitted to them."}, "values": {"stable_charges": null, "transition_levels": null}}, "DD-RSH-CAM": {"method": {"name": "DD-RSH-CAM supercell at one k-point, with the atoms relaxed from where r²SCAN left them after a search in PBEsol, and corrected for its size, with r²SCAN's changes of energy in a larger supercell of 128 atoms", "program": "Our DFT code, after the semilocal runs in VASP 6.6.1, with our own scripts for the search, the relaxations and the size correction", "known_error": "As it's run here, against 16 measured levels of s and p elements on a site (13 in Si or Ge), this method was 0.10 eV off on average, or 10% of the gap (42% at worst), and mostly too high, where guessing mid-gap is 31% off. That passed our mark. It gave no value for 2 more. The tests of the method as it's run here weren't blind: the calculation, and our rules for which values count, were refined after results on those cases had been seen, though nothing was fitted to them."}, "values": {"host_band_gap_eV": 6.0, "stable_charges": null, "transition_levels": [{"charges": "+1/0", "above_valence_band_eV": null, "below_conduction_band_eV": null}, {"charges": "0/-1", "above_valence_band_eV": 5.96, "below_conduction_band_eV": 0.04}]}}}, "agreement": "This defect has no settled list of stable charges in HSE06 or DD-RSH-CAM, so the functionals aren't compared on those, or on whether it has donor or acceptor levels. No level has a value in two of them. Levels that aren't settled in HSE06 and DD-RSH-CAM are left out of this comparison, and may differ more. These results aren't independent: the hybrids start from r²SCAN's structures and spins, or from each other's, and try no other charge, and r²SCAN takes HSE06's band edges.", "explaining_quantities": {"about": "These are for the first supercell, and the charges that came out stable, except those whose energy is only an estimate. Each functional relaxes from the last one's structure, and stops once it's predicted to gain under 8 meV more (16 in r²SCAN, after its first step), so distances may be a few hundredths of an Å off its own minimum, or still the last one's. One k-point can split bonds that should be equal, by as much as 6% for a soft centre in a narrow gap, and so a splitting of that size doesn't show a real distortion. A guest's move off its site may be false too. Orbitals are Kohn–Sham ones at the supercell's one k-point, which misses the band edges, and count from that functional's own valence-band top with no correction for the cell's charge, so they aren't transition levels. The nearest atoms needn't all be bonded.", "host_band_edges_on_r²SCAN's_structure_with_the_mean_potentials_aligned": {"r²SCAN": {"valence_band_top_eV": 0.0, "conduction_band_bottom_eV": 4.67}, "HSE06": {"valence_band_top_eV": -0.62, "conduction_band_bottom_eV": 4.72}}, "host_static_permittivity_in_r²SCAN_principal_values": [8.4, 8.5, 10.1], "r²SCAN": {"moments_and_shares": "within VASP's atomic spheres", "nearest_atoms_of_the_replaced_atom_Å": {"N": [1.89, 1.92, 1.92, 1.92]}, "by_charge": {"+1": {"is_settled": false, "nearest_atoms_Å": {"N": [2.16, 2.17, 2.22, 2.23]}, "guest_off_its_site_Å": 0.14, "largest_move_of_a_host_atom_Å": 0.44, "percent_of_the_trapped_carrier_on_the_guest": 21}, "0": {"nearest_atoms_Å": {"N": [2.18, 2.19, 2.19, 2.24]}, "guest_off_its_site_Å": 0.06, "largest_move_of_a_host_atom_Å": 0.3, "the_cell's_moment_μB": 0, "highest_filled_orbital": {"eV": -0.03, "percent_on_the_guest": 6}, "lowest_empty_orbital": {"eV": 4.9, "percent_on_the_guest": 25}}}}, "HSE06": {"moments_and_shares": "Hirshfeld's and Voronoi's, in our DFT code", "nearest_atoms_of_the_replaced_atom_Å": {"N": [1.9, 1.92, 1.92, 1.92]}, "by_charge": {"0": {"is_settled": false, "nearest_atoms_Å": {"N": [2.17, 2.18, 2.18, 2.22]}, "guest_off_its_site_Å": 0.06, "largest_move_of_a_host_atom_Å": 0.29, "the_cell's_moment_μB": 0, "highest_filled_orbital": {"eV": -0.07, "percent_on_the_guest": 2}, "lowest_empty_orbital": {"eV": 5.79, "percent_on_the_guest": 13}}}}, "DD-RSH-CAM": {"moments_and_shares": "Hirshfeld's and Voronoi's, in our DFT code", "nearest_atoms_of_the_replaced_atom_Å": {"N": [1.9, 1.92, 1.92, 1.92]}, "by_charge": {"+1": {"is_settled": false, "nearest_atoms_Å": {"N": [2.15, 2.16, 2.21, 2.25]}, "guest_off_its_site_Å": 0.13, "largest_move_of_a_host_atom_Å": 0.45, "the_cell's_moment_μB": 1, "moment_on_the_guest_μB": 0.09, "highest_filled_orbital": {"eV": -0.12, "percent_on_the_guest": 1}, "lowest_empty_orbital": {"eV": 2.21, "percent_on_the_guest": 10}}, "0": {"is_settled": false, "nearest_atoms_Å": {"N": [2.17, 2.18, 2.18, 2.22]}, "guest_off_its_site_Å": 0.06, "largest_move_of_a_host_atom_Å": 0.29, "the_cell's_moment_μB": 0, "highest_filled_orbital": {"eV": -0.09, "percent_on_the_guest": 2}, "lowest_empty_orbital": {"eV": 6.72, "percent_on_the_guest": 12}}, "-1": {"is_settled": false, "nearest_atoms_Å": {"N": [2.17, 2.18, 2.21, 2.27]}, "guest_off_its_site_Å": 0.19, "largest_move_of_a_host_atom_Å": 0.36, "the_cell's_moment_μB": 1, "moment_on_the_guest_μB": 0.16, "highest_filled_orbital": {"eV": 4.51, "percent_on_the_guest": 13}, "lowest_empty_orbital": {"eV": 6.75, "percent_on_the_guest": 15}}}}}, "structure": {"host": {"relaxed_in": "r²SCAN", "relaxed_by": "our DFT code", "cell": {"a": 10.037, "b": 6.322, "c": 7.426, "beta": 132.42}, "sites": [["Sc", "2a", 0, 0, 0], ["Al", "2a", 0.0914, 0, 0.6677], ["Al", "2a", 0.5068, 0, 0.0055], ["Al", "2a", 0.5827, 0, 0.6645], ["Al", "4b", 0.2545, 0.253, 0.5017], ["Al", "4b", 0.3413, 0.2476, 0.1728], ["N", "2a", 0.2063, 0, 1.0004], ["N", "2a", 0.2828, 0, 0.6684], ["N", "2a", 0.7005, 0, 0.0034], ["N", "2a", 0.7621, 0, 0.6476], ["N", "4b", 0.0329, 0.2643, 0.1804], ["N", "4b", 0.4455, 0.2523, 0.5034]], "starting_structure": "an ordered model of a disordered alloy, made by putting other elements into a structure from the Materials Project or the Crystallography Open Database and relaxing it with the learned potential PET-OMat"}, "defect_in_r²SCAN": {"supercell_vectors_Å": [[-5.012, 6.322, 5.48], [5.012, 6.322, -5.48], [-5.026, 6.322, -5.484]], "the_16_nearest_atoms_from_the_guest_by_charge_Å": {"+1, not settled": [["N", -0.52, 0.08, 2.09], ["N", -0.63, 1.85, -0.95], ["N", 2.22, 0.07, 0.08], ["N", -0.7, -1.85, -1.04], ["N", -3.02, 0.08, -0.05], ["Al", -2.5, 1.7, -0.87], ["Al", -2.61, -1.54, -0.87], ["Al", 2.65, -1.54, -0.84], ["Al", 0.09, -1.58, -2.77], ["Al", 0.07, 1.73, -2.69], ["Al", 0.04, -3.22, 0.07], ["Al", 2.62, 1.69, -0.85], ["Sc", -2.58, 0.08, 1.96], ["Al", 0.06, -1.49, 2.9], ["Al", 2.64, 0.07, 1.95], ["Al", 0.02, 3.29, 0.04]], "0": [["N", -0.59, 0.0, 2.1], ["N", -0.69, -1.81, -1.03], ["N", -0.69, 1.81, -1.03], ["N", 2.24, 0.0, 0.04], ["N", -3.07, 0.0, -0.12], ["Al", -2.54, -1.62, -0.93], ["Al", -2.54, 1.62, -0.93], ["Al", 2.6, -1.62, -0.9], ["Al", 2.6, 1.62, -0.9], ["Al", 0.02, -1.65, -2.75], ["Al", 0.02, 1.65, -2.75], ["Al", -0.03, -3.22, -0.02], ["Al", -0.03, 3.22, -0.02], ["Al", 2.62, 0.0, 1.9], ["Sc", -2.63, 0.0, 1.9], ["Al", 0.01, -1.58, 2.86]]}}}, "notes": {"on all the methods": ["Charges from +1 to −4 were calculated, in a supercell of 64 atoms whose images lie 9.8 Å apart. There, at one mean-value k-point, away from Γ, VASP relaxed 143 defect structures with PBEsol, and then, with r²SCAN, the best at each charge that the defect held. A relaxation stops, often at its first step in the second functional, once it is predicted to gain under 4 meV more in the first or 8 meV in the second (16 after its first step), and that gain is counted. One that runs out of steps may have up to 50 meV left. The size correction (after Kumagai and Oba) uses a static permittivity of 8.4 to 10.1 by axis. Of the structures in PBEsol, 20 began from random distortions on the reported site, at charges of 0, −1 and −2. Where PBEsol left other forms near the best there, the lowest few were relaxed in r²SCAN too. Last, two in PBEsol began from the best structure of a nearby charge. That stage found no clearly lower state that is counted. Each of three sites of Al had its own search through the charges. The numbers here are for the site Al1, on which the defect costs least in r²SCAN, to within 0.1 eV, in mid-gap. Of the five sites that Al has, only three were calculated.", "An electron that might trap itself beside it wasn't sought.", "An element's sites are numbered in the order in which the structure lists them.", "Every value leaves out spin–orbit coupling, which in r²SCAN hardly changes the host's gap.", "The host was relaxed with its symmetry kept. On a coarser k-mesh that both codes took, VASP's gap with the supercell's PAW files differs from our DFT code's in HSE06 by −0.011 eV (−0.2%), and in DD-RSH-CAM by −0.051 eV (−0.8%). The conduction-band bottom is set by our DFT code's gap, so depths below it from VASP's cells would change by as much against VASP's own.", "DD-RSH-CAM's share of exact exchange comes from the electronic permittivity in r²SCAN, and wasn't made self-consistent. Fitted to the screening in the random-phase approximation on r²SCAN's bands, its inverse range is 1.42 Å⁻¹.", "The search can still miss a lower structure. In 91 settled defects of a random sample, twelve further random starting structures at each charge that they held lowered the least energy at some Fermi level by over 0.1 eV in 11, in r²SCAN's first supercell. The median of those falls was 0.4 eV (17% of the gap), and the largest 1.9 eV. Counting unstable charges too, 27 of 424 states fell by over 0.1 eV. This record's values include no such further random structures.", "To scale any error here, 0.1 eV is 1.9% of this crystal's gap in HSE06. The tests and other runs of ours that the methods' notes cite mostly used earlier builds of the programs."], "on r²SCAN": ["Aligned by the mean electrostatic potential, HSE06's valence-band top lies 0.62 eV below r²SCAN's, and its conduction-band bottom 0.05 eV above r²SCAN's, whose gap is 4.67 eV with the supercell's settings. Unless it is said below, a deep level stays put while those edges move, so its depth changes by that edge's shift.", "With r²SCAN, VASP also relaxed the states that are stable or nearly so in a larger supercell, of 128 atoms whose images lie 11.9 Å apart, and corrected them likewise. That changed their energies by +0.04 eV at +1 with the hole trapped, +0.08 eV at 0 and +0.09 eV at −1. The results include those changes, while the structures and the relaxation that follows a capture are the first cell's. Any other charge takes the change of the nearest one that was repeated without a trapped carrier. Counting from the valence-band top, the first cell alone gave (+1/0) at 0.39 eV. Not all of that is settled.", "No negative state was found to be stable in the gap (though the crossing (0/−1) lies only 0.05 eV inside the conduction band).", "At a charge of 0, it has 4 N at 2.18 to 2.24 Å, where Al had 4 N at 1.91 Å. At a charge of +1 the defect has the localised hole. 47% of its orbital is on one N, with 21% on one Y nearby. The N's 3 bonds to Al, of 1.86 Å, lengthen by 0.06 Å, and its bond to Y, of 2.19 Å, lengthens by 0.04 Å.", "These energies put the crystal 84 meV per atom above its competing phases of other formulas, so it is taken as level with them, which narrows the chemical potentials' range or fixes them.", "The following capture's numbers are only for information, and aren't settled, since the energy of one of its two charges isn't. At a charge of +1 the defect can capture an electron from the conduction-band bottom, which frees 4.92 eV. The atoms then move, by 1.4 amu^½ Å in mass-weighted distance, and give 0.59 eV to phonons, so the emission peaks at 4.33 eV. Of that relaxation, 0.22 eV is the correction for the cell's size, mostly for the ions' polarisation beyond it. The motion and its forces are only those within the cell. By the forces that set off that motion, the phonons' mean energy is 72 meV, and so the Huang–Rhys factor is 8.1. That makes the band 0.48 eV wide at half its height in the cold, and 0.51 eV at 300 K. The two states' parabolas cross 8.0 eV up, which is the classical barrier to capture without light. Any error in HSE06's gap passes into these energies.", "The search stops at a charge of +1, though the defect may have more electrons to lose. So a level may be missing, and the formation energy too high where the Fermi level is low. Runs beyond it were made, but some didn't settle or moved atoms too far out for this cell.", "The levels on the other sites are only for information, and are from r²SCAN's energies in the first supercell, counted from HSE06's valence-band top. On Al2 it costs 0.02 eV more in mid-gap, and has (+1/0) at 0.48 eV; (0/−1) at 5.15 eV. On Al4 it costs 0.43 eV more in mid-gap, and has (+1/0) at 0.51 eV; (0/−1) at 5.20 eV.", "A hole traps itself beside it by 0.43 eV, and in the perfect crystal by 0.40 eV, so the defect hardly binds it, and the energy and levels at a charge of +1 aren't counted.", "These numbers aren't settled, and are only for information. With the Fermi level at the valence-band top, the formation energy came out at 1.14 eV at a charge of +1. A localised carrier's energy is from an orbital of the distorted cell without it, and moves with its band edge from r²SCAN to HSE06. Counted from the valence-band top, the runs put the level (+1/0) at 0.43 eV. In mid-gap the formation energy came out at 1.57 eV.", "With the Fermi level at the valence-band top, the formation energy is 19.40 eV at a charge of −3 and 25.90 eV at −4. By these runs those charges are never stable, and in a larger cell the defect may not keep them.", "N₂ is taken as no richer than at 1000 K and 1 bar, and all else is at 0 K. No growth is in equilibrium with so unstable a crystal. ", "The supercell's shape and volume were held, and the strain around this Y reaches its images, so the formation energies may be too high or too low.", "HSE06 often makes so wide a gap too narrow, by a few tenths of an eV or, in the widest, by over 2 eV, so levels may lie further from one edge or both than is given, and one just inside the true gap may be missed. The edges' error also passes into the formation energies of charged states, and of those with a shallow or localised carrier.", "The chemical potentials rest on energies at 0 K in r²SCAN, by our DFT code, of the elements, the host and any competing phases, each relaxed within its symmetry and searched for lower magnetic states in small cells. Those phases were picked from lists of known and predicted crystals by earlier calculations and learned potentials' estimates, so one may have been missed. Unmeasured cells that seem to be only the host with a little of the guest weren't counted.", "The formation energy depends only on the difference between the two chemical potentials, and other pairs may give the same.", "Only the nearest neighbours are listed, so longer bonds may be left out."], "on HSE06": ["Our DFT code then relaxed the perfect cell and six of the defect's structures in HSE06, on the same lattice. The perfect cell's atoms moved by up to 0.01 Å, which gained 0.01 eV, and the defect's structures were given the same moves beforehand. The valence-band top and the gap of 5.35 eV are HSE06's by our DFT code for the crystal's own cell, whose atoms were relaxed likewise, but on a k-mesh and with its symmetry kept. That hardly changed the gap.", "At each structure's end our DFT code searched for a lower electronic state, with the net spin free. The atoms were held in that search, so it can miss a state that is lower only once they have moved. For the states that count it found none more than 0.03 eV lower.", "With r²SCAN, VASP also relaxed the states that are stable or nearly so in a larger supercell, of 128 atoms whose images lie 11.9 Å apart, and corrected them likewise. That changed their energies by +0.04 eV at +1, +0.08 eV at 0 and +0.09 eV at −1. HSE06 wasn't run in that cell, and its energies at those charges are given the same changes. Any other charge takes the change of the nearest one that was repeated without a trapped carrier. Where its own hole is spread and not trapped, that state takes the change of the one without it.", "Its levels in HSE06 aren't settled, since the study in r²SCAN, with self-interaction taken out, traps a hole on it, and the hybrid binds it less than that study does, and by under 0.6 eV if at all, starting from a structure from that study.", "Counting from the valence-band top, the study from r²SCAN's energies, in the same gap, has (+1/0) at 0.43 eV. That study's energy at a charge of +1 isn't plain r²SCAN's, whose self-interaction tends to spread a carrier. The trapped hole's energy is taken from its orbital, as calculated in the same structure without that carrier. Not all of that study's levels are settled.", "These further numbers aren't settled. By HSE06's own states, at +1, 0, −1, −2, −3 and −4, (+1/0) lies 0.14 eV above the valence-band top."], "on DD-RSH-CAM": ["Our DFT code then relaxed the perfect cell and six of the defect's structures in DD-RSH-CAM, on the same lattice. The perfect cell's atoms moved by up to 0.01 Å, which gained 0.01 eV, and the defect's structures were given the same moves beforehand. The valence-band top and the gap of 6.00 eV are DD-RSH-CAM's by our DFT code for the crystal's own cell, whose atoms were relaxed likewise, but on a k-mesh and with its symmetry kept. That hardly changed the gap. DD-RSH-CAM's share of exact exchange falls from 100% at short range to 22% at long range, which is the inverse of the crystal's electronic permittivity, and is half way between at 0.3 Å.", "The study in r²SCAN has these doubts. A hole traps itself beside it by 0.43 eV, and in the perfect crystal by 0.40 eV, so the defect hardly binds it, and the energy and levels at a charge of +1 aren't counted. The hybrid started only from its structures, so a level beside a charge of +1 isn't settled here either.", "At each structure's end our DFT code searched for a lower electronic state, with the net spin free. The atoms were held in that search, so it can miss a state that is lower only once they have moved. For the states that count it found none more than 0.03 eV lower.", "With r²SCAN, VASP also relaxed the states that are stable or nearly so in a larger supercell, of 128 atoms whose images lie 11.9 Å apart, and corrected them likewise. That changed their energies by +0.04 eV at +1, +0.08 eV at 0 and +0.09 eV at −1. DD-RSH-CAM wasn't run in that cell, and its energies at those charges are given the same changes. Any other charge takes the change of the nearest one that was repeated without a trapped carrier. Where its own hole is spread and not trapped, that state takes the change of the one without it.", "As the Fermi level rises through the gap, the defect's charge seems to go from +1 to 0, then −1. (+1/0) isn't settled, and came out 0.70 eV above the valence-band top and 5.30 eV below the conduction-band bottom. (0/−1) lies 5.96 eV above the valence-band top and 0.04 eV below the conduction-band bottom.", "Counting from the valence-band top, the study from r²SCAN's energies, in HSE06's gap of 5.3 eV, has (+1/0) at 0.43 eV. That puts (+1/0) 4.92 eV below HSE06's conduction-band bottom. That study's energy at a charge of +1 isn't plain r²SCAN's, whose self-interaction tends to spread a carrier. The trapped hole's energy is taken from its orbital, as calculated in the same structure without that carrier. Not all of that study's levels are settled.", "At a charge of 0, it has 4 N at 2.17 to 2.22 Å, where Al had 4 N at 1.91 Å. At a charge of +1, with one unpaired electron and 66% of the atoms' spin on one N, it has 4 N at 2.15 to 2.25 Å, where Al had 4 N at 1.91 Å. At a charge of −1, with one unpaired electron and 42% of the atoms' spin on one Sc and one Y, it has 4 N at 2.17 to 2.27 Å, where Al had 4 N at 1.91 Å.", "The defect's own relaxation in DD-RSH-CAM gained 0.03 eV at +1, 0.01 eV at 0, 0.01 eV at −1, 0.01 eV at −2, 0.23 eV at −3 and 0.01 eV at −4. With self-interaction taken out, the study in r²SCAN traps a hole 0.43 eV from the valence-band top, at a charge of +1. Methods can differ by half an eV or more on such a carrier, even on one structure.", "The following capture's numbers are only for information, and aren't settled, since its level isn't. At a charge of +1 the defect can capture an electron from the conduction-band bottom, which frees 5.30 eV. The atoms then move, by 1.6 amu^½ Å in mass-weighted distance, and give 0.80 eV to phonons, so the emission peaks at 4.51 eV. Of that relaxation, 0.21 eV is the correction for the cell's size, mostly for the ions' polarisation beyond it. The motion and its forces are only those within the cell. By the forces that set off that motion, the phonons' mean energy is 73 meV, and so the Huang–Rhys factor is 11. That makes the band 0.57 eV wide at half its height in the cold, and 0.60 eV at 300 K. The two states' parabolas cross 6.4 eV up, which is the classical barrier to capture without light. Any error in DD-RSH-CAM's gap passes into these energies.", "The search stops at a charge of +1, though the defect may have more electrons to lose. So a level may be missing where the Fermi level is low. Runs beyond it were made, but some didn't settle or moved atoms too far out for this cell.", "The levels on the other sites are only for information, and are from r²SCAN's energies in the first supercell, counted from HSE06's valence-band top. On Al2 it costs 0.02 eV more in mid-gap, and has (+1/0) at 0.48 eV; (0/−1) at 5.15 eV. On Al4 it costs 0.43 eV more in mid-gap, and has (+1/0) at 0.51 eV; (0/−1) at 5.20 eV.", "The level (0/−1) lies so near the conduction-band bottom that the charge −1 may not be stable.", "The search can miss holes that are trapped on separate anions, and the hybrid was given a further start for them only where its notes say so, on one choice of atoms. So a state with several holes may lie lower than any here, by some tenths of an eV or more, which would move or add levels on the valence band's side.", "Only the nearest neighbours are listed, so longer bonds may be left out."]}, "run_times": ["HSE06 single point, with a search for lower states, in our DFT code (64 atoms): 113 s on 8 vCPUs (AMD EPYC).", "HSE06 relaxation, with a search for lower states, in our DFT code, 7 runs (64 atoms): 65 to 2,140 s each on 8 vCPUs (AMD EPYC, Intel Xeon).", "HSE06 band edges of the host in our DFT code (16 atoms): 15 s on 16 vCPUs (AMD EPYC).", "HSE06 relaxation of the host's own cell in our DFT code (16 atoms): 73 s on 8 vCPUs (Intel Xeon).", "HSE06 band edges of the host in our DFT code (16 atoms): 43 s on 8 vCPUs (AMD EPYC).", "DD-RSH-CAM single point, with a search for lower states, in our DFT code, 2 runs (64 atoms): 198 to 242 s each on 8 vCPUs (AMD EPYC, Intel Xeon).", "DD-RSH-CAM relaxation, with a search for lower states, in our DFT code, 7 runs (64 atoms): 95 to 1,410 s each on 8 vCPUs (AMD EPYC, Intel Xeon).", "DD-RSH-CAM band edges of the host in our DFT code (16 atoms): 23 s on 16 vCPUs (AMD EPYC).", "DD-RSH-CAM relaxation of the host's own cell in our DFT code (16 atoms): 127 s on 8 vCPUs (Intel Xeon).", "DD-RSH-CAM band edges of the host in our DFT code (16 atoms): 192 s on 8 vCPUs (Intel Xeon).", "r²SCAN single point, with a search for lower states, in our DFT code, 3 runs (64 atoms): 20 to 136 s each on 8 vCPUs (AMD EPYC, Intel Xeon).", "r²SCAN single point of a reference in our DFT code, 2 runs (1 to 2 atoms): 3 to 10 s each on 8 vCPUs (AMD EPYC, Intel Xeon)."]}